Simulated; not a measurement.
{"subject": "A step of wet etching: the Zn–O bond of Zn(OH)(H₂O)₂–OZn(OH)(H₂O)₂, attacked in water by OH⁻, with 3 further water molecules", "context": "The cluster is a free molecule that stands for one site of an oxide of In, Ga, Zn or Sn, such as IGZO or ITO, with no lattice to hold it. A metal starts with at most four neighbours here, fewer than it has in many solids, and so may react far more easily than its film. Its levels include its uptake of water, which is taken to be fast, so they aren't like for like with a nonmetal's. It can take up only the case's own few waters, which it shares with any second metal, so it may still have too few. The etchant is met in TMAH, KOH and ammonia baths. Clusters and etchants are crossed systematically, so this needn't be a workable etch, and one step's rate isn't a film's etch rate.", "cluster_smiles": "[OH][Zn](<-[OH2])(<-[OH2])[O:2][Zn:1]([OH])(<-[OH2])<-[OH2]", "etchant_smiles": "[OH-:3]", "numbered_atoms": "1 is the centre, 2 leaves it, and 3 or an atom like it attacks. Protons on N, O, S and halogens are free to move, so the names are of the starting forms.", "total_charge": -1, "method": {"search": "A learned potential (OrbMol-v2), with a correction for the solvent that we fitted to DFT, searched at random for the complexes, intermediates and saddles, with protons passing directly or by way of the other molecules. It kept only paths on which the named etchant breaks the named bond, though a water may bind the centre too, and which leave the cluster's other bonds whole. So an attack by another of the molecules, on another bond or on a capping group may be faster. It also left out structures with a further bridge to a metal, which can be much lower. Most of that search ran on a quicker network that we taught to copy the potential, which then refined the lowest. A second search tried more of the waters on each metal, and other ways of sharing them and their protons, at the minima and saddles of the likelier paths, and a third did so again at those that then seemed to decide the barrier. DFT converged those that seemed clearly lower, and ωB97M-V chose among them. B3LYP-D4 binds each of a metal's ligands about 10 kJ/mol more weakly than ωB97M-V. That, and its liking for H₃O⁺, were then allowed for in choosing those forms, the paths and the side wells. All structures are closed shells, so no path by way of radicals, or of the solid's own electrons and holes, was searched.", "structures_and_vibrations": "B3LYP-D4 in PySCF, in a C-PCM continuum of water with SMD's radii (but at least 2 Å for metals), then converged the lowest candidates, followed each saddle downhill to both its ends by relaxations in short steps, and gave the vibrations, by differences of its forces. Its basis is def2-SVP on H to F, and def2-TZVP on heavier atoms without the main groups' f functions, with diffuse functions on N, chalcogens and halogens. Every structure, vibration and energy here is from DFT or beyond. ", "energies": "Final energies are single points by PySCF, in the def2-TZVPD basis with density fitting, in SMD's continuum of water at 25 °C, with SMD18's radii for Br and I and at least 2 Å for each metal. Elements past Kr have def2's scalar-relativistic core potentials, and there is no other relativity, no spin–orbit coupling and no counterpoise correction. The second continuum is C-PCM, with 1.2 times the van der Waals radii (1.32 Å for H, and at least 2.4 Å for metals) and no surface tensions. The values in a vacuum are on the same structures. There most ions with two or more negative charges don't bind their last electrons, which only the basis holds in. CCSD(T) is a composite estimate of its basis limit in a vacuum, with ωB97M-V's solvation energy added: Hartree–Fock in quadruple zeta, MP2's correlation extrapolated from triple and quadruple zeta (both by PySCF), and Psi4's DLPNO-CCSD(T) less its local MP2 in triple zeta, with its normal cut-offs, but for a tight one on pairs and looser ones on triples. The bases are jun-cc-pV(n+d)Z for H, B to F and Al to Cl, cc-pwCVnZ for the d block, and aug-cc-pwCVnZ less its highest diffuse shell for the heavier p block, with core potentials from Cu on. The d block's outer cores and the heavier p block's d shells are correlated, and other cores are frozen. On 14 small reactions of ours, the local approximation was 0.014 eV (0.6% of their mean size) from canonical CCSD(T) on average, and at most 0.04 eV (3%), and bound every complex a little too weakly. ωB97M-V was repeated in def2-QZVPPD, as a check of the basis. Psi4 repeated ωB97M-V as a second code, with PCMSolver's IEF-PCM on the same spheres, in the median of five tilings. It began from PySCF's orbitals in a small basis, and took from PySCF SMD's surface tensions and any core potentials' integrals.", "charges_and_bond_orders": "Charges, Wiberg's bond orders (both in intrinsic atomic orbitals) and frontier levels are ωB97M-V's in SMD. Atoms are numbered by their lines in that point's own structure, and angles are in degrees.", "free_energies": "A free energy adds to each method's energy the zero-point and thermal terms of a rigid rotor and harmonic oscillator, with Grimme's free-rotor entropy for soft modes, at 1 mol/L. Each state is the lowest arrangement that was found for it, with no symmetry number or entropy of conformers, so values are for one bond. Changes of conformer and of hydrogen bonds, the moves of protons away from an intermediate's centre or within the reactants' and products' complexes, and a metal's uptake of water are all taken to be fast.", "barriers_and_rates": "The barrier is the largest rise in free energy along the path, from the separate reactants, their complex, or any intermediate that is reached before that rise's top. B3LYP-D4, with estimated thermal terms, judges which minima off the path are so reached. But where such a minimum seemed deep enough to raise the barrier, and its way in lay within about 30 kJ/mol of that top, ωB97M-V at 25 °C settles it for all methods. Every method's barrier is along the path that is lowest by ωB97M-V, which needn't be its own lowest. Rates are Eyring's, with no tunnelling or recrossing. The continuum is that of pure water at 25 °C at every temperature, which is a rough stand-in for a hot or concentrated bath, and its own entropy is counted in the energy. Bringing molecules together costs a gas's entropy here, so a barrier from the separate reactants probably grows too fast with temperature, by roughly 15 kJ/mol in 100 K, and these rates give no reliable activation energy."}, "known_errors": "These calculations missed their check against measurements, in every method. On 31 measured rates of molecules in water, ωB97M-V's barriers are 13 kJ/mol (17%) off on average, which is over a hundredfold in rate. It orders 49 of 53 clearly different pairs of molecules' rates rightly, but its differences are about as far off as the measured ones are large. Against 19 etch rates of Si, Ge and their compounds, each taken as one site's barrier, it's 27 kJ/mol (30%) off, and orders only 16 of 21 clear pairs rightly, so it doesn't predict selectivities. Its 22 activation energies are 30 kJ/mol (51%) too low on average. No molecule tested an oxidation, fluoride's attack on Si, or any bond of Si or Ge but Si–O, and nothing tested HfO₂, ZrO₂, a low-k film or any III–V compound but AlN. For metals, ωB97M-V's barriers are 15 kJ/mol (29%) too low on average for eight exchanges on dissolved Al and Ga. Against nine etch rates of metals' oxides they are 44 (54%) too low, and order only 8 of 14 clear pairs rightly. Water's own path also runs in such a bath, so a barrier above water's doesn't mean that this etchant slows the step. In our own tests, three new searches in place of the one, with an earlier and less thorough way of following them up, moved 102 barriers by 4 kJ/mol (6%) on average, 13 of them by over 10, and by at most 26. Converging and vibrating the structures again in a triple-zeta basis on every atom moved 21 smaller cases' barriers by 1.2 kJ/mol (1.4%) on average, and by at most 4. The forces leave out the grid's response. Adding it, on a finer grid, moved 34 structures' free energies by 0.3 kJ/mol on average (0.4% of a typical barrier), and by at most 3.", "separate_reactants": {"about": "The zero of every level is the cluster alone at 1 mol/L, and the etchant together with its waters at 1 mol/L, each in the continuum. The cluster's form has OH(Zn) and OH(Zn)(Zn) in place of the named form's O(Zn)(Zn) and OH₂(Zn), since none was found that is clearly lower by ωB97M-V. Its metal has taken up no more water there, so the other levels include any that it then binds.", "cluster": {"centre": "Zn6", "centre's_charge": 1.54, "centre's_neighbours": [{"atoms": "Zn6–O5", "group": "OH(Zn), which leaves", "length_ang": 2.0, "bond_order": 0.16, "charge": -1.17, "hydrogen_bonds_accepted": 0}, {"atoms": "Zn6–O7", "group": "OH", "length_ang": 1.952, "bond_order": 0.21, "charge": -1.08, "hydrogen_bonds_accepted": 1, "angle_from_the_leaving_atom": 105}, {"atoms": "Zn6–O8", "group": "OH₂", "length_ang": 2.078, "bond_order": 0.12, "charge": -0.81, "hydrogen_bonds_accepted": 0, "angle_from_the_leaving_atom": 111}, {"atoms": "Zn6–O9", "group": "OH", "length_ang": 1.949, "bond_order": 0.21, "charge": -1.08, "hydrogen_bonds_accepted": 1, "angle_from_the_leaving_atom": 101}], "highest_filled_eV": -10.229, "lowest_empty_eV": 0.43, "imaginary_modes_counted_as_real_per_cm": ["68i"]}, "etchant_with_its_waters": {"molecules": "OH⁻ + 3 H₂O", "highest_filled_eV": -9.85}}, "mechanism": "hydrolysis, in which the metal's uptake of water isn't counted as a step of its own", "lowest_path_found": [{"point": "the reactants' complex", "molecules": "Zn₂H₉O₇⁻ + 4 H₂O", "free_energy_at_25_C_kJ_per_mol": {"ωB97M-V": -33.7, "PBE0-D3(BJ)": -38.5, "r²SCAN-D4": -42.0, "LC-ωPBE-D3(BJ)": -27.8, "ωB97M-V in C-PCM": -51.0}, "energy_without_thermal_terms_by_ωB97M-V_kJ_per_mol": -121.4, "centre": "Zn6", "centre's_charge": 1.53, "centre's_neighbours": [{"atoms": "Zn6–O5", "group": "OH(Zn), which leaves", "length_ang": 2.029, "bond_order": 0.15, "charge": -1.09, "hydrogen_bonds_accepted": 1}, {"atoms": "Zn6–O7", "group": "OH", "length_ang": 1.933, "bond_order": 0.23, "charge": -1.11, "hydrogen_bonds_accepted": 1, "angle_from_the_leaving_atom": 116}, {"atoms": "Zn6–O8", "group": "OH", "length_ang": 1.964, "bond_order": 0.2, "charge": -1.08, "hydrogen_bonds_accepted": 1, "angle_from_the_leaving_atom": 101}, {"atoms": "Zn6–O9", "group": "OH₂", "length_ang": 2.064, "bond_order": 0.13, "charge": -0.89, "hydrogen_bonds_accepted": 0, "angle_from_the_leaving_atom": 100}]}, {"point": "saddle 1", "what": "Between the two ends of its descents, Zn6–O12 forms and Zn6–O5 breaks.", "unstable_mode_per_cm": "126i", "that_mode_mostly_changes": ["O5–Zn6"], "free_energy_at_25_C_kJ_per_mol": {"ωB97M-V": 8.3, "PBE0-D3(BJ)": 7.7, "r²SCAN-D4": -1.1, "LC-ωPBE-D3(BJ)": 17.5, "ωB97M-V in C-PCM": -9.3}, "energy_without_thermal_terms_by_ωB97M-V_kJ_per_mol": -77.6, "centre": "Zn6", "centre's_charge": 1.54, "centre's_neighbours": [{"atoms": "Zn6–O5", "group": "OH(Zn), which leaves", "length_ang": 2.596, "bond_order": 0.05, "charge": -1.1, "hydrogen_bonds_accepted": 1}, {"atoms": "Zn6–O7", "group": "OH₂", "length_ang": 2.066, "bond_order": 0.14, "charge": -0.87, "hydrogen_bonds_accepted": 0, "angle_from_the_leaving_atom": 79}, {"atoms": "Zn6–O8", "group": "OH", "length_ang": 1.956, "bond_order": 0.21, "charge": -1.11, "hydrogen_bonds_accepted": 1, "angle_from_the_leaving_atom": 143}, {"atoms": "Zn6–O9", "group": "OH", "length_ang": 1.963, "bond_order": 0.2, "charge": -1.02, "hydrogen_bonds_accepted": 2, "angle_from_the_leaving_atom": 96}, {"atoms": "Zn6–O12", "group": "OH₂", "length_ang": 2.159, "bond_order": 0.11, "charge": -0.86, "hydrogen_bonds_accepted": 0, "angle_from_the_leaving_atom": 63}]}, {"point": "the products' complex", "molecules": "ZnH₅O₄⁻ + ZnH₆O₄ + 3 H₂O", "free_energy_at_25_C_kJ_per_mol": {"ωB97M-V": -20.7, "PBE0-D3(BJ)": -27.3, "r²SCAN-D4": -32.0, "LC-ωPBE-D3(BJ)": -17.5, "ωB97M-V in C-PCM": -37.5}, "energy_without_thermal_terms_by_ωB97M-V_kJ_per_mol": -101.0, "centre": "Zn6", "centre's_charge": 1.54, "centre's_neighbours": [{"atoms": "Zn6–O5", "group": "OH(Zn), which leaves", "length_ang": 3.812, "bond_order": 0, "charge": -1.07, "hydrogen_bonds_accepted": 1}, {"atoms": "Zn6–O7", "group": "OH₂", "length_ang": 2.059, "bond_order": 0.13, "charge": -0.88, "hydrogen_bonds_accepted": 0}, {"atoms": "Zn6–O8", "group": "OH", "length_ang": 1.921, "bond_order": 0.24, "charge": -1.21, "hydrogen_bonds_accepted": 0}, {"atoms": "Zn6–O9", "group": "OH", "length_ang": 1.948, "bond_order": 0.21, "charge": -1.04, "hydrogen_bonds_accepted": 2}, {"atoms": "Zn6–O12", "group": "OH₂", "length_ang": 2.053, "bond_order": 0.13, "charge": -0.89, "hydrogen_bonds_accepted": 0}]}], "barrier": {"at_25_C_kJ_per_mol": {"ωB97M-V": 42.0, "PBE0-D3(BJ)": 46.1, "r²SCAN-D4": 40.9, "LC-ωPBE-D3(BJ)": 45.4, "ωB97M-V in C-PCM": 41.7}, "range_over_the_methods_kJ_per_mol": 5.2, "that_range_as_percent_of_ωB97M-V's_barrier": 12, "by_ωB97M-V_it_runs": "from the reactants' complex to saddle 1", "its_parts_by_ωB97M-V_kJ_per_mol": {"energy_in_a_vacuum": 53.1, "the_continuum": -9.3, "zero_point_energy": -3.2, "thermal_enthalpy": -1.3, "minus_T_times_entropy": 2.7}, "the_same_rise_by_the_structures'_B3LYP-D4_kJ_per_mol": 46.6, "the_same_rise_in_repeats_kJ_per_mol": {"ωB97M-V/def2-QZVPPD": 42.8, "ωB97M-V by Psi4": 41.7}}, "rates": [{"celsius": 25, "barrier_by_ωB97M-V_kJ_per_mol": 42.0, "log10_of_the_rate_per_second_with_1_mol_per_L_of_etchant": {"ωB97M-V": 5.4, "PBE0-D3(BJ)": 4.7, "r²SCAN-D4": 5.6, "LC-ωPBE-D3(BJ)": 4.8, "ωB97M-V in C-PCM": 5.5}}, {"celsius": 80, "barrier_by_ωB97M-V_kJ_per_mol": 42.3, "log10_of_the_rate_per_second_with_1_mol_per_L_of_etchant": {"ωB97M-V": 6.6, "PBE0-D3(BJ)": 6.0, "r²SCAN-D4": 6.8, "LC-ωPBE-D3(BJ)": 6.1, "ωB97M-V in C-PCM": 6.7}}], "net_reaction": {"about": "That bond's reaction with the neutral reagent, between separate molecules in the continuum with no explicit water, each at 1 mol/L but for water, which is pure. The form of [OH][Zn](<-[OH2])(<-[OH2])[O][Zn]([OH])(<-[OH2])<-[OH2] that is used has OH(Zn) and OH(Zn)(Zn) in place of the named form's O(Zn)(Zn) and OH₂(Zn), since none was found that is clearly lower by ωB97M-V. Against eight measured equilibria, ωB97M-V's net reactions are 28 kJ/mol (109%) too favourable for the four in which HF replaces a borate's OH, and 6 (47%) off on average for the rest.", "smiles": "O + [OH][Zn](<-[OH2])(<-[OH2])[O][Zn]([OH])(<-[OH2])<-[OH2] >> [OH][Zn]([OH])(<-[OH2])<-[OH2] + [OH][Zn]([OH])(<-[OH2])<-[OH2]", "free_energy_at_25_C_kJ_per_mol": {"ωB97M-V": 50.4, "PBE0-D3(BJ)": 60.0, "r²SCAN-D4": 62.1, "LC-ωPBE-D3(BJ)": 56.1, "CCSD(T)": 42.8, "ωB97M-V in C-PCM": 75.9}, "energy_without_thermal_terms_by_ωB97M-V_kJ_per_mol": 92.9}, "starts_in_the_search": 10423, "series": ["Zn(OH)(H₂O)₂ bound to a metal through O, in which what changes is the group that leaves", "Zn(OH)(H₂O)₂–OZn(OH)(H₂O)₂ with each etchant"], "structures_ang": {"the separate cluster": ["O -0.605 -3.624 -0.699", "Zn -0.295 -1.828 -0.171", "O -1.988 -0.972 0.653", "O 0.930 -1.546 1.468", "O 0.403 -0.329 -1.268", "Zn 0.330 1.320 -0.140", "O -1.556 1.515 0.321", "O 0.944 2.981 -1.228", "O 1.636 0.887 1.240", "H 0.027 -3.891 -1.382", "H -2.810 -1.234 0.212", "H -1.909 0.059 0.555", "H 1.707 -2.126 1.479", "H 1.834 2.918 -1.614", "H -1.686 2.044 1.121", "H -0.098 -0.233 -2.091", "H 0.359 3.230 -1.963", "H 1.492 1.397 2.049", "H 1.285 -0.569 1.457"], "the reactants' complex": ["O -3.330 -0.339 2.183", "Zn -2.164 -0.386 0.659", "O -3.321 0.185 -0.989", "O -1.150 -1.940 0.026", "O -0.724 1.029 0.537", "Zn -0.037 1.185 -1.365", "O 1.637 2.123 -1.598", "O -1.698 1.605 -2.324", "O 0.356 -0.803 -1.756", "O 1.117 -2.283 1.441", "O 3.239 1.055 0.234", "O 1.286 0.419 2.157", "O 2.765 -1.516 -0.684", "H -2.982 -0.900 2.890", "H -2.720 0.780 -1.596", "H -4.089 0.725 -0.747", "H -1.703 -2.702 -0.195", "H 0.253 -2.231 0.946", "H 1.516 3.079 -1.511", "H -1.078 1.883 0.827", "H -1.646 1.377 -3.263", "H 1.274 -1.052 -1.473", "H -0.249 -1.336 -1.138", "H 1.200 -1.395 1.851", "H 2.646 0.922 1.005", "H 2.658 1.516 -0.443", "H 1.134 0.821 3.025", "H 0.501 0.683 1.589", "H 2.271 -1.886 0.086", "H 3.041 -0.617 -0.376"], "saddle 1": ["O 2.788 -0.207 3.803", "Zn 1.631 -0.109 2.262", "O 2.079 1.080 0.747", "O -0.276 0.549 2.840", "O 0.988 -1.802 1.471", "Zn -0.685 -1.109 -0.390", "O 1.082 -0.373 -1.165", "O -1.475 -1.703 -2.078", "O -1.490 0.378 0.606", "O 0.229 1.731 -2.721", "O -2.147 0.478 -3.346", "O -1.235 -2.783 0.858", "O -0.043 2.568 -0.076", "H 3.346 0.582 3.848", "H 3.013 1.330 0.711", "H 1.558 0.173 -0.450", "H -0.284 1.475 3.125", "H -0.844 0.509 1.981", "H 0.844 0.298 -1.853", "H -2.239 -2.272 -1.911", "H 1.706 -2.260 1.012", "H -2.454 0.311 0.650", "H -0.648 1.358 -2.982", "H 0.079 2.155 -1.841", "H -1.927 -0.401 -2.888", "H -2.213 0.268 -4.289", "H -0.330 -2.612 1.296", "H -1.162 -3.633 0.398", "H 0.807 2.162 0.238", "H -0.698 1.857 0.147"], "the products' complex": ["O 2.282 -0.353 2.408", "Zn 1.159 -0.688 0.849", "O 1.425 0.749 -0.487", "O -0.841 -0.513 1.374", "O 1.129 -2.503 0.086", "Zn -1.375 -0.946 -2.330", "O 0.420 0.000 -2.682", "O -2.330 -1.331 -3.952", "O -2.110 0.047 -0.824", "O 1.602 1.957 3.413", "O -0.959 2.035 2.412", "O -0.620 -2.744 -1.687", "O -0.746 2.356 -0.344", "H 2.206 -1.066 3.059", "H 2.337 1.066 -0.532", "H 1.050 -0.564 -3.157", "H -0.938 0.333 1.879", "H -1.387 -0.353 0.531", "H 0.896 0.301 -1.807", "H -2.891 -0.584 -4.201", "H 1.988 -2.740 -0.291", "H -3.075 -0.011 -0.781", "H 1.896 1.059 3.042", "H 2.210 2.605 3.028", "H -0.036 2.090 2.763", "H -0.888 2.295 1.462", "H -1.295 -3.347 -1.341", "H 0.119 -2.655 -0.937", "H 0.135 1.900 -0.387", "H -1.363 1.611 -0.566"]}, "run_times": ["search by a learned potential (OrbMol-v2) plus a model of solvation (30 atoms): 857 s on 32 vCPUs (AMD EPYC).", "convergence of saddles, with the descents to their ends, by B3LYP-D4 in C-PCM water, in PySCF (30 atoms): 1,114 s on 16 vCPUs (Intel Xeon).", "relaxation of the lowest candidates by B3LYP-D4 in C-PCM water, in PySCF, 2 runs (30 atoms): 624 to 651 s each on 16 vCPUs (AMD EPYC).", "search by a learned potential (OrbMol-v2) plus a model of solvation, 8 runs (11 to 30 atoms): 84 to 747 s each on 16 vCPUs (AMD EPYC).", "vibrations by B3LYP-D4 in C-PCM water, in PySCF, 3 runs (30 atoms): 950 to 1,240 s each on 32 vCPUs (AMD EPYC, Intel Xeon).", "def2-TZVPD single points in PySCF, in four functionals in SMD water, and in ωB97M-V also in C-PCM and a vacuum, 3 runs (30 atoms): 753 to 911 s each on 8 vCPUs (AMD EPYC, Intel Xeon).", "relaxation of the lowest candidates by B3LYP-D4 in C-PCM water, in PySCF (19 atoms): 254 s on 8 vCPUs (AMD EPYC).", "vibrations by B3LYP-D4 in C-PCM water, in PySCF (19 atoms): 961 s on 16 vCPUs (AMD EPYC).", "relaxation of the lowest candidates by B3LYP-D4 in C-PCM water, in PySCF, 3 runs (3 to 11 atoms): 17 to 191 s each on 4 vCPUs (AMD EPYC).", "vibrations by B3LYP-D4 in C-PCM water, in PySCF, 3 runs (3 to 11 atoms): 7 to 200 s each on 4 vCPUs (AMD EPYC).", "search by a learned potential (OrbMol-v2) plus a model of solvation (3 atoms): 10 s on 4 vCPUs (AMD EPYC).", "ωB97M-V/def2-QZVPPD single point in SMD water, in PySCF, 3 runs (30 atoms): 279 to 317 s each on 32 vCPUs (AMD EPYC).", "def2-TZVPD single points in PySCF, in four functionals in SMD water, and in ωB97M-V also in C-PCM and a vacuum, 4 runs (3 to 19 atoms): 18 to 429 s each on 4 vCPUs (AMD EPYC).", "ωB97M-V/def2-QZVPPD single point in SMD water, in PySCF (19 atoms): 257 s on 8 vCPUs (Intel Xeon).", "ωB97M-V/def2-QZVPPD single point in SMD water, in PySCF (11 atoms): 61 s on 4 vCPUs (AMD EPYC)."]}